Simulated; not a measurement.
{"property": "core-level binding energies and their shifts (XPS)", "surface": "bare Ir(111)", "species": "B2H6 (diborane), after a reaction on the surface. It is split into B2H3 (bonded to the surface's Ir) and 3 × H (bonded to the surface's Ir). Within the adsorbate 4 B–H bonds opened.", "series": ["Core levels of the products of the adsorption of B2H6 on the close-packed faces of bare metals, changing the metal"], "slab": "The slab was cut from the bulk crystal, with 4 atomic layers. The lowest 2 are held at the bulk's places. Here its cell has 64 Ir, 2 B and 6 H in all, on 1.02 nm², which makes 0.98 of the added species per nm².", "definition": "A binding energy is the energy that takes one electron out of that atom's core shell, with the other electrons relaxed and the nuclei held, as in the main line of an X-ray photoelectron spectrum (XPS). It counts from the Fermi level. For a shift from a gas, the clean face's work function is added. A shift is this line less the other, so that a positive one is a higher binding energy. Its initial-state part is the change in the depth of the shell's Kohn–Sham level without a hole, and its final-state part is the rest, which is negative where the hole is better screened. Satellites, multiplets and vibrations are left out.", "method": "Plane-wave PAW DFT in VASP 6.6.1, in r²SCAN, RPBE and PBEsol, all on that one structure, with a cutoff of 450 eV, real-space projectors, Gaussian smearing of 0.15 eV, a shifted 3×3 mesh, and the Coulomb kernel cut off across the vacuum. The PAW files are Ir, B and H. Each energy is the difference of two self-consistent total energies, with and without the hole (ΔSCF). The hole is spherical and has no spin, and the rest of the core is frozen. The runs have no spin. The electron goes to the Fermi level. Our own classical correction, for a charge and its mirror image with the calculated dipole, takes out the repulsion of the hole's periodic images. Charges are Bader's, from critic2, and count the hole's own. They're only a rough guide to a shift, since a hole makes its atom's basin swell, and the border between two atoms of one element moves easily. So a species' gain of Bader electrons overstates what the hole draws from the slab, most of all where its atom is bonded to the surface. A bond here is a distance within about 0.4 Å of the sum of two covalent radii.", "scale": "The calculation gives only differences, so each functional is made to match one measured line of each element, which no shift depends on: B 1s at 199.98 eV in BCl3 gas (as given by Beach, 1985); Ir 4f7/2 at 60.8 eV from the Fermi level in iridium (as given by the X-Ray Data Booklet).", "known_errors": "Our lab check was on faces of metals, clean and with atoms or small molecules. r²SCAN missed 19 measured shifts of the substrate's own top atoms by 0.07 eV on average, or 20% of their mean size (RPBE by 0.06 eV and PBEsol by 0.06 eV), and by 0.1 at most, and had the right sign in 15 of the 15 of 0.2 eV or more. It missed 34 binding energies by 0.20 eV on average, or 0.05% (RPBE by 0.26 eV and PBEsol by 0.27 eV), and by 0.7 at most. In a change of those from one species or surface to another it missed by 0.29 eV, or 23% of the changes' mean size. That met our own marks. It had no case like this one, with such a species on this sort of substrate, so these values' errors may be larger. On the molecules by which we chose the PAW files, r²SCAN's shifts differed on average from those of all-electron PySCF, whose whole core relaxes, by 0.10 eV for B (3%; 5 molecules; 0.12 eV in the final-state part alone). No all-electron calculation has tested the frozen core of Ir. In tests on Al, Cu or Ru, a line moved by 0.02 eV on average and 0.07 at most with the holes twice as far apart, at the same coverage (6 holes, in PBEsol); by 0.01 eV on average and 0.02 at most with a finer k-mesh (6 holes, in PBEsol); by 0.04 eV on average and 0.14 at most with a cutoff of 600 eV and exact projectors (6 holes, in r²SCAN). At the top of a tall species the holes' distance moved one by 0.11 eV. No thicker slab of a metal was tested. No shift of a surface species from a free molecule was checked against measurements, and such a one also has the error of the face's vacuum level. The lines are for this coverage, and include the field of the species in the other cells. In three PBEsol tests outside metals, a quarter of the coverage moved a line by 0.14 to 0.37 eV, or 14 to 27% of the species' change to the vacuum level. A line also depends on its structure: bonds 0.02 Å shorter moved one molecule's Hf 4f by 0.22 eV.", "substrate": {"about": "Its own lines are of a hole in a supercell of 64 atoms of the bulk crystal, at the slab's calculated lattice. The scales' crystals have lattices of their own, so even a pure metal's line can differ a little from the one that sets its scale.", "binding_energy_eV": {"Ir 4f7/2": {"r²SCAN": 60.81, "RPBE": 60.81, "PBEsol": 60.81}}, "clean_face's_work_function_eV": {"r²SCAN": 5.56, "RPBE": 5.35, "PBEsol": 5.64}, "work_function_with_the_species_in_r²SCAN_eV": 5.19}, "lines": [{"line": "B 1s", "atom": "B1", "which_is": "B in B2H3, bonded to 2 H and B, and to 2 Ir of the surface", "atoms_like_it_with_itself": 2, "bond_lengths_ang": {"H": [1.2, 1.34], "B": [1.85], "surface Ir": [2.12, 2.14]}, "height_over_the_clean_face's_outermost_heavy_atom_ang": 1.7, "binding_energy_eV": {"r²SCAN": 188.6, "RPBE": 189.0, "PBEsol": 188.93}, "shifts": [{"from": "free B2H6's B bonded to 4 H and B", "eV": {"r²SCAN": -2.64, "RPBE": -2.75, "PBEsol": -2.44}, "initial-state_part_in_r²SCAN_eV": 1.23, "final-state_part_in_r²SCAN_eV": -3.87}], "in_r²SCAN": {"bader_charge_without_and_with_the_hole_e": [1.12, -0.39], "species'_gain_of_bader_electrons_with_the_hole": 1.36, "range_of_the_like_atoms'_initial-state_shifts_from_this_one_eV": [0.0, 0.26], "correction_for_the_hole's_images_already_included_eV": -0.01}}, {"line": "Ir 4f7/2", "atom": "Ir2", "which_is": "surface Ir bonded to H and 9 Ir, and to 2 B of the species", "atoms_like_it_with_itself": 1, "bond_lengths_ang": {"H": [1.84], "Ir": "2.71 to 2.81", "species B": [2.14, 2.15]}, "height_over_the_clean_face's_outermost_heavy_atom_ang": 0.2, "binding_energy_eV": {"r²SCAN": 60.8, "RPBE": 60.79, "PBEsol": 60.76}, "shifts": [{"from": "the substrate's own line", "eV": {"r²SCAN": -0.01, "RPBE": -0.01, "PBEsol": -0.05}, "initial-state_part_in_r²SCAN_eV": -0.28, "final-state_part_in_r²SCAN_eV": 0.27}], "in_r²SCAN": {"bader_charge_without_and_with_the_hole_e": [-0.2, -0.34], "correction_for_the_hole's_images_already_included_eV": 0.0}}, {"line": "Ir 4f7/2", "atom": "Ir3", "which_is": "surface Ir bonded to H and 9 Ir", "atoms_like_it_with_itself": 3, "bond_lengths_ang": {"H": [1.91], "Ir": "2.66 to 2.79"}, "height_over_the_clean_face's_outermost_heavy_atom_ang": 0.0, "binding_energy_eV": {"r²SCAN": 60.31, "RPBE": 60.33, "PBEsol": 60.33}, "shifts": [{"from": "the substrate's own line", "eV": {"r²SCAN": -0.5, "RPBE": -0.48, "PBEsol": -0.48}, "initial-state_part_in_r²SCAN_eV": -0.52, "final-state_part_in_r²SCAN_eV": 0.02}], "in_r²SCAN": {"bader_charge_without_and_with_the_hole_e": [-0.03, -0.18], "correction_for_the_hole's_images_already_included_eV": 0.0}}, {"line": "Ir 4f7/2", "atom": "Ir4", "which_is": "surface Ir bonded to H and 9 Ir, and to B of the species", "atoms_like_it_with_itself": 2, "bond_lengths_ang": {"H": [1.71], "Ir": "2.70 to 2.79", "species B": [2.12]}, "height_over_the_clean_face's_outermost_heavy_atom_ang": 0.1, "binding_energy_eV": {"r²SCAN": 60.55, "RPBE": 60.56, "PBEsol": 60.54}, "shifts": [{"from": "the substrate's own line", "eV": {"r²SCAN": -0.26, "RPBE": -0.24, "PBEsol": -0.27}, "initial-state_part_in_r²SCAN_eV": -0.47, "final-state_part_in_r²SCAN_eV": 0.21}], "in_r²SCAN": {"bader_charge_without_and_with_the_hole_e": [-0.17, -0.33], "range_of_the_like_atoms'_initial-state_shifts_from_this_one_eV": [0.0, 0.22], "correction_for_the_hole's_images_already_included_eV": 0.0}}], "agreement_of_the_functionals": {"shifts_whose_sign_they_agree_on": 3, "shifts_whose_sign_they_disagree_on": 0, "other_shifts_within_0.1_eV_of_zero_in_one_or_more": 1, "their_mean_span": "0.10 eV, or 12% of the shifts' mean size"}, "clean_face's_top_atoms'_binding_energies_in_r²SCAN_eV": ["Ir bonded to 9 Ir, 0.0 Å deep: 60.34", "Ir bonded to 12 Ir, 2.2 Å deep: 60.96"], "structure": {"about": "In Å, with z along the outward normal. The atoms with lines are numbered, and the rest of the species and the slab's nearest atoms follow.", "cell_ang": [[10.844, 0.0, 0.0], [-5.422, 9.391, 0.0], [0.0, 0.0, 20.0]], "atoms": ["B1 0.00 0.00 0.00", "Ir2 1.03 1.01 -1.58", "Ir3 -0.35 3.42 -1.73", "Ir4 -0.37 -1.31 -1.63", "B 1.84 -0.04 0.11", "H 2.56 0.47 0.92", "H 0.87 -0.53 0.87", "H -0.79 0.48 0.77", "H 2.45 -1.39 0.03", "H -0.99 -2.44 -0.49", "H 1.04 2.62 -0.70", "Ir 2.42 -1.34 -1.62", "Ir -1.67 4.17 -3.92", "Ir -1.67 5.72 -1.75", "Ir -1.73 1.05 -1.74", "Ir 1.03 4.16 -3.92", "Ir -3.05 3.39 -1.75", "Ir -1.68 -3.67 -1.72", "Ir -0.32 1.81 -3.91", "Ir 1.03 5.74 -1.75", "Ir -3.09 -1.30 -1.76", "Ir -1.67 -0.53 -3.91", "Ir 3.78 1.05 -1.75", "Ir 1.02 -0.53 -3.88", "Ir 1.05 -3.69 -1.76", "Ir 2.41 3.42 -1.73", "Ir -0.32 -2.88 -3.93", "Ir 2.38 1.81 -3.91"]}, "run_times": ["the ground state of a slab in VASP, in PBEsol and then RPBE and then r²SCAN (72 atoms): 7,602 s on 16 vCPUs (AMD EPYC).", "a core hole of a slab in VASP, in PBEsol and then RPBE and then r²SCAN, 4 runs (72 atoms): 1,409 to 2,427 s each on 16 vCPUs (AMD EPYC)."]}